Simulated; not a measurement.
{"series": "The residual resistivity of aluminides with Re on sites of the other element, about 12 for each 100 of all the crystal's sites", "what_changes": "the host", "about": "These values are gathered from the members' own records, and the series may have further members that aren't given here. A pair of members is compared in the methods that have both. The methods disagree on it if two put it in opposite orders, each by more than any stated margin, and it's otherwise too close to tell if one is within that margin. Signs are counted likewise. A percentage is null where the mean size is within the margin. Agreement between methods doesn't show that they're right.", "quantities": [{"quantity": "the residual resistivity, in µΩ·cm", "methods_and_checks": ["The Kubo–Greenwood formula on plane-wave DFT in VASP, with our own extrapolation from an added scattering rate η to none, in three random supercells of about 200 sites, with their atoms at rest after relaxations by a learned potential and then PBEsol. The cells' scatter leaves a value unsure by several per cent or more, in all the methods alike, so close members' order is unsure. We didn't calculate whether a crystal would hold so much disorder. We compared about 680 of our results with about 3 defects for each 100 sites, in PBEsol, with the dilute limit by another method and program, which they needn't match exactly. In hosts with ample carriers, about 530 defects with no spin gave a median of 0.99 times that limit, with four fifths between 0.78 and 1.22 times, and all between 0.3 and 2.5. Another 70 weak scatterers, whose limit is under 5 µΩ·cm, gave 0.8 to 2.3 times, and 34 that were run with spin 0.2 to 1.9. In semimetals and other hosts with few carriers, 46 gave 0.1 to 3.3 times. That leaves out the cases that we call unresolved and ten whose guests lay in another place, and no larger amount was compared. The functionals share these errors, so their spread is no bound on them. This method narrowly passed its lab check on crystals. r²SCAN (or PBEsol, for three with moments) was off by a factor of 1.32 on average, where our limit for passing is 1.35, against the measured residual resistivities of 21 crystals with 2 to 26% of vacancies or solutes. It gave 0.6 to 1.3 times the measured value, but 3.5 times for one nitride whose perfect crystal is unstable. It put in the right order all ten pairs that differ only in amount, and whose measured values differ by over 20%. None had interstitials or exchanged atoms, and none was of NiAl, TiN, Ru, Mo, Rh or Ir."], "members": [{"member": "CuAl2 (θ phase), with 11.9 for each 100 of all its sites, which is 36% of its Cu sites", "note": "A relaxation stopped early, with forces of up to 0.12 eV/Å and pressures of up to 0.5 GPa.", "r²SCAN": 105.0, "PBEsol": 100.0, "LDA": 99.3}, {"member": "NiAl (CsCl type), with 11.8 for each 100 of all its sites, which is 24% of its Ni sites", "r²SCAN": 84.2, "PBEsol": 83.3, "LDA": 83.1}], "agreement": {"margin": 2.0, "all methods": {"on_each_member's_sign": {"agree": 2, "disagree": 0}, "on_each_pair's_order": {"agree": 1, "disagree": 0}}, "PBEsol against r²SCAN": {"on_each_member's_sign": {"agree": 2, "disagree": 0}, "on_each_pair's_order": {"agree": 1, "disagree": 0}, "mean_difference": -2.95, "mean_absolute_difference_as_percent_of_the_mean_size": 3.1, "mean_absolute_difference_in_changes_between_members_as_percent_of_their_mean_size": 19.7}, "LDA against r²SCAN": {"on_each_member's_sign": {"agree": 2, "disagree": 0}, "on_each_pair's_order": {"agree": 1, "disagree": 0}, "mean_difference": -3.4, "mean_absolute_difference_as_percent_of_the_mean_size": 3.6, "mean_absolute_difference_in_changes_between_members_as_percent_of_their_mean_size": 22.1}}}]}